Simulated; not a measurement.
{"title": "C in place of N, by its depth in GaN(11-20)", "sort": "surface segregation", "process": "epitaxy on GaN from the vapour, or its doping, pretreatment or contamination", "equation": "C (deep) + N (shallow) → C (shallow) + N (deep)", "surface": "GaN(11-20): the unreconstructed a-plane. It is clean.", "series": [{"series": "surface segregation, as the face changes (dopant: C; its sublattice: anion sites; crystal: GaN; cover: none)", "what_changes": "the face", "here": "(11-20)"}, {"series": "surface segregation, as the dopant changes (its sublattice: anion sites; crystal: GaN; face: (11-20); cover: none)", "what_changes": "the dopant", "here": "C"}, {"series": "surface segregation, as the crystal changes (dopant: C; its sublattice: anion sites; face: (11-20); cover: none)", "what_changes": "the crystal", "here": "GaN"}], "method": {"slab": "The slab has 8 atomic layers, and was built at the bulk's r²SCAN+rVV10 lattice constants. Its lowest layer is held, as is the underside's ending of H. The top's reconstruction and cover were chosen, and weren't tested against others. The dopant was relaxed from the lattice's sites. No other form, such as an interstitial, was searched for. For this record DFT relaxed all but the 32 held atoms of the slab's 144 (Ga₆₄CH₁₆N₆₃), in a periodic cell of 11.01 by 10.35 Å at 90° (1.14 nm²) that is 25 Å high.", "dft": "Plane-wave PAW DFT in our DFT code, with a cutoff of 510 eV (around which the plane waves fade out), a 2×2 mesh of k-points shifted from Γ by 0.5 and 0.5 of a step, Gaussian smearing of 0.02 eV and a dipole correction. Structures were converged on r²SCAN+rVV10's own forces, to 0.03 eV/Å unless a doubt says otherwise, by our optimiser, in which a learned potential only chooses the next point. Each energy is then a single point with a search for lower electronic states, magnetic ones included. The values in HSE06-D3(BJ), rev-vdW-DF2, RPBE and ωB97M-V are such single points on r²SCAN+rVV10's structures, and not those methods' own minima or saddles. RPBE has no dispersion term, so can put a state that dispersion binds, as it does a large adsorbed molecule, far too high.", "search": "Each slab was relaxed by DFT from the built lattice, with no search for rebuilt forms, so a lower form may exist."}, "known_errors": ["This sort of step missed our check against measurements. Against 6 measured segregation enthalpies on Si(001) and Ge(001), r²SCAN+rVV10 was off by 0.29 eV on average (53% of their mean size), and too low in 4. On the same structures the error was 0.30 eV (53%) in HSE06-D3(BJ), 0.26 eV (47%) in rev-vdW-DF2, 0.28 eV (51%) in RPBE. Of 9 differences over 0.3 eV between those cases, r²SCAN+rVV10 had the right sign in 8, and was off by 0.39 eV (72%) on average. The references are all one laboratory's, from growth that may not have reached equilibrium, and no compound was checked.", "On our structures, mostly of non-metals, VASP's single points repeated 133 of r²SCAN+rVV10's barriers to 0.008 eV on average (1% of their mean size), and 159 reaction energies to 0.012 eV (1%). A finer k-mesh moved such values by under 0.01 eV on average (under 1%), and by 0.17 eV at most.", "Segregation energies can depend more on the k-mesh than that average, where the dopant gives a carrier. A dopant can also give its carrier to the surface's own states, and its energy then needn't have levelled off by the deep reference's layer.", "Energies are electronic ones, extrapolated to no smearing, with no zero-point, thermal or entropy terms and no spin–orbit coupling. They hold for this slab and coverage, and the slab's size wasn't varied for this case."], "values": [{"quantity": "segregation energy to the top atomic layer", "definition": "The neutral slab's energy with the C atom there, less that with it in the fifth atomic layer, so it's negative where the shallower site is favoured. There is one C atom to 114 Å² of the face, so neither state is the dilute bulk's.", "eV": {"r²SCAN+rVV10": -0.88, "HSE06-D3(BJ)": -1.0, "rev-vdW-DF2": -0.71, "RPBE": -0.78}, "agreement": "The slab's 3 methods with dispersion agree on the sign, and span 0.29 eV, or 33% of r²SCAN+rVV10's value. RPBE, without dispersion, has the same sign as r²SCAN+rVV10."}, {"quantity": "segregation energy to the second atomic layer", "definition": "As for the value before, at this site.", "eV": {"r²SCAN+rVV10": -0.26, "HSE06-D3(BJ)": -0.26, "rev-vdW-DF2": -0.29, "RPBE": -0.36}, "agreement": "The slab's 3 methods with dispersion agree on the sign, and span 0.03 eV, or 12% of r²SCAN+rVV10's value. RPBE, without dispersion, has the same sign as r²SCAN+rVV10."}, {"quantity": "segregation energy to the third atomic layer", "definition": "As for the value before, at this site.", "eV": {"r²SCAN+rVV10": -0.18, "HSE06-D3(BJ)": -0.22, "rev-vdW-DF2": -0.14, "RPBE": -0.14}, "agreement": "The slab's 3 methods with dispersion agree on the sign, and span 0.08 eV, or 44% of r²SCAN+rVV10's value. RPBE, without dispersion, has the same sign as r²SCAN+rVV10."}, {"quantity": "segregation energy to the fourth atomic layer", "definition": "As for the value before, at this site.", "eV": {"r²SCAN+rVV10": 0.0, "HSE06-D3(BJ)": 0.05, "rev-vdW-DF2": -0.09, "RPBE": -0.19}, "agreement": "The slab's 3 methods with dispersion disagree on the sign, and span 0.14 eV."}], "states": {"about": "All of these are r²SCAN+rVV10's, unless a key names another method. An atom's number is its place in the cell, and a bonded neighbour is any atom within about 1.3 times the sum of the covalent radii, which at a saddle can be a mere contact. Atoms' moments are Hirshfeld's. A slab's gap and edges are those of the whole thin slab at its k-points, surface states and underside included, so they aren't the material's own. Those points omit Γ, so they can overstate even the slab's gap, and serve only to compare states. The dipole is the whole cell's, and is positive where its positive end is on top.", "each": [{"state": "C in the top atomic layer", "formula": "Ga₆₄CH₁₆N₆₃", "forms_relaxed_by_dft": 1, "bonded_neighbours_Å": {"C7": "Ga5 1.90, Ga10 1.91, Ga25 1.98"}, "bader_charges_e": {"C7": -1.24}, "moments_muB": {"cell": 1.0, "C7": 0.7}, "gap_eV": {"r²SCAN+rVV10": 1.84, "HSE06-D3(BJ)": 2.64}, "band_edges_from_the_vacuum_eV": {"r²SCAN+rVV10": {"highest_filled": -6.05, "lowest_empty": -4.21}, "HSE06-D3(BJ)": {"highest_filled": -6.45, "lowest_empty": -3.81}}, "dipole_e_Å": 0.08, "positions_Å": "Ga5 4.74 2.62 18.31; C7 4.60 4.51 18.48; Ga10 6.30 5.35 18.29; Ga25 3.64 5.21 16.89"}, {"state": "C in the second atomic layer", "formula": "Ga₆₄CH₁₆N₆₃", "forms_relaxed_by_dft": 1, "bonded_neighbours_Å": {"C24": "Ga10 1.94, Ga22 1.95, Ga42 1.97, Ga26 1.99"}, "bader_charges_e": {"C24": -1.49}, "moments_muB": {"cell": 1.0, "N7": 0.31, "C24": 0.29}, "gap_eV": {"r²SCAN+rVV10": 0.54, "HSE06-D3(BJ)": 1.21}, "band_edges_from_the_vacuum_eV": {"r²SCAN+rVV10": {"highest_filled": -5.97, "lowest_empty": -5.43}, "HSE06-D3(BJ)": {"highest_filled": -6.34, "lowest_empty": -5.13}}, "dipole_e_Å": 0.11, "positions_Å": "Ga10 6.32 5.41 18.28; Ga22 7.38 2.58 16.89; C24 7.31 4.53 16.86; Ga26 9.18 5.21 16.94; Ga42 6.42 5.21 15.23"}, {"state": "C in the third atomic layer", "formula": "Ga₆₄CH₁₆N₆₃", "forms_relaxed_by_dft": 1, "bonded_neighbours_Å": {"C39": "Ga42 1.95, Ga37 1.95, Ga57 1.99, Ga25 2.03"}, "bader_charges_e": {"C39": -1.5}, "moments_muB": {"cell": 1.0, "C39": 0.34, "N7": 0.26}, "gap_eV": {"r²SCAN+rVV10": 0.69, "HSE06-D3(BJ)": 1.36}, "band_edges_from_the_vacuum_eV": {"r²SCAN+rVV10": {"highest_filled": -5.97, "lowest_empty": -5.28}, "HSE06-D3(BJ)": {"highest_filled": -6.34, "lowest_empty": -4.98}}, "dipole_e_Å": 0.1, "positions_Å": "Ga25 3.58 5.24 16.85; Ga37 4.60 2.58 15.21; C39 4.61 4.54 15.25; Ga42 6.44 5.21 15.20; Ga57 3.63 5.23 13.66"}, {"state": "C in the fourth atomic layer", "formula": "Ga₆₄CH₁₆N₆₃", "forms_relaxed_by_dft": 1, "bonded_neighbours_Å": {"C56": "Ga54 1.95, Ga74 1.96, Ga42 1.96, Ga58 2.00"}, "bader_charges_e": {"C56": -1.5}, "moments_muB": {"cell": 1.0, "C56": 0.34}, "gap_eV": {"r²SCAN+rVV10": 0.43, "HSE06-D3(BJ)": 1.04}, "band_edges_from_the_vacuum_eV": {"r²SCAN+rVV10": {"highest_filled": -6.08, "lowest_empty": -5.65}, "HSE06-D3(BJ)": {"highest_filled": -6.5, "lowest_empty": -5.46}}, "dipole_e_Å": 0.05, "positions_Å": "Ga42 6.46 5.20 15.28; Ga54 7.31 2.59 13.66; C56 7.32 4.54 13.65; Ga58 9.19 5.25 13.67; Ga74 6.45 5.20 12.02"}, {"state": "C in the fifth atomic layer", "formula": "Ga₆₄CH₁₆N₆₃", "forms_relaxed_by_dft": 1, "bonded_neighbours_Å": {"C71": "Ga74 1.94, Ga69 1.95, Ga89 1.99, Ga57 2.00"}, "bader_charges_e": {"C71": -1.5}, "moments_muB": {"cell": 1.0, "C71": 0.35}, "gap_eV": {"r²SCAN+rVV10": 0.47, "HSE06-D3(BJ)": 1.1}, "band_edges_from_the_vacuum_eV": {"r²SCAN+rVV10": {"highest_filled": -6.01, "lowest_empty": -5.54}, "HSE06-D3(BJ)": {"highest_filled": -6.45, "lowest_empty": -5.35}}, "dipole_e_Å": 0.07, "positions_Å": "Ga57 3.63 5.24 13.64; Ga69 4.61 2.59 12.04; C71 4.62 4.54 12.05; Ga74 6.44 5.21 12.06; Ga89 3.61 5.23 10.48"}]}, "run_times": ["r²SCAN+rVV10 relaxation in our DFT code, with the learned potential PET-MAD choosing the steps, 5 runs (144 atoms): 307 to 3,094 s each on 16 vCPUs (AMD EPYC, Intel Xeon).", "r²SCAN+rVV10 single point in our DFT code, with a search for lower electronic states, 5 runs (144 atoms): 191 to 501 s each on 16 vCPUs (AMD EPYC, AMD EPYC 9755, Intel Xeon).", "rev-vdW-DF2 single point in our DFT code, with a search for lower electronic states, 5 runs (144 atoms): 162 to 933 s each on 16 vCPUs (AMD EPYC, Intel Xeon).", "RPBE single point in our DFT code, with a search for lower electronic states, 5 runs (144 atoms): 145 to 518 s each on 16 vCPUs (AMD EPYC, Intel Xeon, Intel Xeon 6975P-C).", "HSE06-D3(BJ) single point in our DFT code, with a search for lower electronic states, 5 runs (144 atoms): 912 to 1,837 s each on 32 vCPUs (AMD EPYC 9755).", "ωB97M-V single point in our DFT code, with a search for lower electronic states (144 atoms): 3,305 s on 32 vCPUs (AMD EPYC 9755)."]}